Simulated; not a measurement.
{"formula": "Co", "space_group": "P4_132", "property": "electric field gradients and quadrupole couplings", "method": {"name": "r²SCAN", "program": "dft", "known_error": "In our tests on 74 crystals, none a known magnet or with a U, 83 quadrupole couplings lay typically 10% from the measured ones, but small ones can be far off, and in four salts with nearly degenerate d orbitals Fe's Mössbauer splittings were mostly 1.6 to 3 times too large."}, "notes": ["The gradients are for atoms at rest. Vzz is the tensor's principal value of largest size. A coupling is the size of eQVzz/h, for the isotope's tabulated quadrupole moment Q (Stone, IAEA, INDC(NDS)-0833, 2021). A site's number counts its element's sites in the structure's order.", "The gradients are those of the magnetic state, whose order, uneven filling of the orbitals or slight distortion can give a site a gradient or an asymmetry that the structure's symmetry forbids. Where it makes a site's atoms differ, the largest is given. An NQR line leaves out the hyperfine field of that order, which would split it.", "The remaining notes are on the crystal's structure and ground state.", "r²SCAN can give a metal moments that are too large, or that the real one lacks, and can choose the wrong order."], "caution": "The crystal's structure or ground state is in some doubt; see the notes after the results.", "values": {"sites": {"Co1": {"Vzz_1e21_V_per_m2": 1.43, "asymmetry": 0.0, "Vzz_axis": "along ⟨111⟩", "isotope": "59Co", "quadrupole_coupling_size_MHz": 14.6, "highest_NQR_line_MHz": 3.12}, "Co2": {"Vzz_1e21_V_per_m2": 3.19, "asymmetry": 0.76, "Vzz_axis": "at 77° to its shortest bond (to Co)", "isotope": "59Co", "quadrupole_coupling_size_MHz": 32.4, "highest_NQR_line_MHz": 6.52}}}, "structure": {"cell": {"a": 6.02}, "sites": [["Co", "8c", 0.0558, 0.0558, 0.0558], ["Co", "12d", 0.125, 0.1991, 0.4491]], "relaxed_in": "r²SCAN", "starting_structure": "a calculated one from the Materials Cloud three-dimensional crystals database, as copied in the data set Massive Atomic Diversity"}, "ground_state": {"method": "r²SCAN", "program": "dft", "energy_above_hull_meV_per_atom": 60, "magnetic_order": "ferromagnetic"}, "notes_on_the_results": {"notes": ["By Löwdin's projections, Co1's d orbitals hold 7.78 electrons, and dxy + dx²−y² − (dxz + dyz)/2 − dz² is +0.03, with z along the axis of Vzz; Co2's d orbitals hold 7.76 electrons, and dxy + dx²−y² − (dxz + dyz)/2 − dz² is +0.01, with z along the axis of Vzz. These counts move charge from anions to cations, so they compare only between sites with like neighbours, and to about 0.03 electron. A positive imbalance makes Vzz more positive, but uneven p orbitals, which aren't counted, often outweigh it.", "The remaining notes are on the crystal's structure and ground state.", "The crystal lies 60 meV per atom above another structure of this formula, one from the Materials Project in space group Im-3m.", "Another structure of this formula, a measured one (COD 9010968) in space group Fm-3m, lies 54 meV per atom below the crystal."]}, "run_times": {"this_property": ["r²SCAN single point with electric field gradients, 2 runs (20 atoms, spin-polarised): 63 s (500 k-points) and 72 s (864 k-points) on 16 vCPUs (AMD EPYC).", "r²SCAN single point (20 atoms, 500 k-points, spin-polarised): 78 s on 16 vCPUs (AMD EPYC).", "Together these used 57 vCPU-minutes."]}}